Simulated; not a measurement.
{"formula": "TaSi2", "space_group": "P6_222", "property": "dilute substitutional solute", "of": {"solute": "Rh"}, "method": {"name": "r²SCAN supercell, relaxed in a fixed cell and corrected for its strain", "program": "dft", "known_error": "In pure non-magnetic metals, plain r²SCAN missed 22 measured heats of solution by 0.13 eV on average and up to 0.5, 32 changes of volume by 0.6 Å³ and up to 3.8, with transition metals' the worst, and 18 bindings with a vacancy by 0.07 eV and up to 0.2, and all three heats at saturation were 0.3 to 0.7 eV too high; no compound was checked."}, "notes": ["One atom of Rh took the place of one of Ta or Si in a supercell of 72 atoms that repeats every 9.6 Å, and the atoms were relaxed in the fixed cell. Each of two unlike sites was calculated.", "No site between the atoms was calculated. Each relaxation kept its starting symmetry, so a lower form with less would have been missed. Zero-point motion and the entropy of vibrations are left out.", "The values leave out spin–orbit coupling."], "structure": {"cell": {"a": 4.78, "c": 6.555}, "sites": [["Ta", "3c", 0.5, 0, 0], ["Si", "6i", 0.1583, 0.3166, 0]], "relaxed_in": "r²SCAN", "starting_structure": "a calculated one from the Materials Project"}, "values": {"replaces": "Ta", "heat_of_solution_from_its_element_eV": -0.33, "chemical_potential_of_the_replaced_atom_for_that_heat_from_its_element_eV": -1.38, "heat_of_solution_at_saturation_eV": 1.4, "change_of_volume_Å3_per_solute_atom": -3.7, "strongest_binding_with_a_neighbouring_vacancy_eV": 0.74, "that_vacancy_is_of": "Si"}, "ground_state": {"method": "r²SCAN", "program": "dft", "energy_above_hull_meV_per_atom": 0, "magnetic_order": "none"}, "notes_on_the_results": {"notes": ["Its heat of solution on Ta is −0.33 eV, counted from fcc Rh (space group Fm-3m), so dissolving it gives off heat. That is for the growth of the host that favours the solute most, with a chemical potential, counted from the element at 0 K, of −1.38 eV for Ta, in equilibrium with elemental Si. It would be 0.52 eV on Si, in the growth that favours each. So those differences aren't site preferences. In a growth in which the host is poorest in Ta, the Rh prefers the site of Ta to that of Si by 1.07 eV. In a growth in which the host is poorest in Si, the Rh prefers the site of Ta to that of Si by 0.40 eV. At saturation the heat on Ta is 1.40 eV, with chemical potentials, counted from the elements at 0 K, of −1.72 eV for Rh and −1.38 eV for Ta, in equilibrium with elemental Si and solid Rh₃Si₄ from the Materials Project. The higher that is, the less dissolves.", "Relaxing moves the nearest atoms: 10 Si by 0.01 Å outwards on average. By the cell's stress and the host's bulk modulus, each atom of Rh would shrink the crystal by 3.7 Å³, or 25% of a mean atom's volume. The Rh has next to no moment.", "Its binding energy with a vacancy of Si at 2.60 Å is 0.74 eV, so they attract. There the Rh, which is on Ta, moves 0.11 Å away from the empty site. With other neighbours it is 0.55 eV for Si at 2.73 Å, 0.47 eV for Si at 2.83 Å and 0.21 eV for Ta at 3.24 Å. Each is counted from the solute and the vacancy in cells of their own, with every cell corrected for its strain. A lone vacancy takes 2.02 eV on Si and 2.12 eV on Ta, in the growth for which the heat of solution is given."]}, "run_times": {"this_property": ["Choice of a supercell: 3 s on 16 vCPUs (AMD EPYC).", "r²SCAN single point, 3 runs (9 atoms, 1,440 k-points): 17 to 19 s each on 4 vCPUs (AMD EPYC), summing to 53 s.", "r²SCAN single point, 20 runs: from 62 s (71 atoms, 18 k-points, spin-polarised) to 6.8 min (71 atoms, 180 k-points) on 16 vCPUs (AMD EPYC), summing to 52 min.", "r²SCAN relaxation in a fixed cell, 16 runs (18 k-points): from 38 s (72 atoms, 4 steps) to 1.7 min (71 atoms, 6 steps) on 16 vCPUs (AMD EPYC), summing to 16 min.", "Together these used 18 vCPU-hours.", "Its runs, timed or not, include those on the perfect crystal, but not any shared ones behind its elements' energies and its competing phases."]}}